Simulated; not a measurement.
{"formula": "Fr2CoF5", "space_group": "Pmmm", "property": "orbital make-up of the electronic states", "method": {"name": "r²SCAN+U (U = 2.3 eV on Co), with Löwdin's projections of the states", "program": "our DFT code", "known_error": "In our tests on eleven compounds of Cr to Ni, VASP's U, which acts on other orbitals than our DFT code's, gave the d states 1 to 9 points more of the valence edge, in one made the lowest empty state another band's, and moved the d states' centre up by up to 0.4 eV and the anion's p down by up to 0.6 in the five where those were compared, while another choice of orbitals often changes a share by 10 to 60% of itself."}, "notes": ["Our DFT code projects the states on free atoms' orbitals, made orthogonal by Löwdin's method, and our own script averages over energy, so counts and shares are approximate.", "A shell's centre is the mean energy of the middle 80% of its filled states, over all its element's atoms, and its marks are the means around their 10% and 90% points. Its count includes its share of the bonds, so a formally empty shell has one too.", "What a shell has below the lowest energy that is counted, as in the 2s bands of N, O and F, is left out, so its count can be short.", "Energies are from the valence-band top, and states are counted down to −12 eV. A shell may have gaps between its marks, so its centre is a mean and needn't be a level. Weight in a distant band can pull a mark far out, and the centre too.", "The U lowers the filled states of the shell that it acts on and raises the empty ones, so these figures depend on its size.", "The shares of the highest filled and the lowest empty state are means over any states that are degenerate with them. Those within 0.3 eV can differ, since a flatter band nearby can outweigh that state.", "The rest of the states lies in shells that aren't named, such as most elements' outer s, or in no orbital, as between the atoms. Most metals' empty p shells aren't projected on, so their neighbours' counts and shares take in part of that weight.", "The values leave out spin–orbit coupling.", "The remaining notes are on the crystal's structure and ground state.", "Nearly all the compounds of Fr from which the hull is built are copies of like elements' compounds, so a missing competing phase is likelier than usual.", "In our tests on five chlorides and bromides, the gap in r²SCAN with a U was up to 1.5 eV too narrow. We have tested no fluoride, whose gap may be several eV too narrow.", "r²SCAN+U can choose the wrong magnetic order, or give one to a crystal that really has none.", "With a U, an order of the d orbitals can distort a crystal far more than it really does."], "caution": "The crystal's structure or ground state is in some doubt; see the notes after the results.", "values": {"filled_shells": {"Co 3d": {"electrons_per_atom": 6.6, "centre_eV": -4.36, "lower_mark_eV": -6.3, "upper_mark_eV": -0.5}, "F 2p": {"electrons_per_atom": 5.7, "centre_eV": -1.91, "lower_mark_eV": -4.1, "upper_mark_eV": -0.8}}, "shares_within_0.3_eV_of_the_valence_band_top_percent": {"F 2p": 61, "Co 3d": 37, "the rest": 2}, "shares_within_0.3_eV_of_the_conduction_band_bottom_percent": {"Co 3d": 86, "F 2p": 14, "the rest": 1}, "shares_of_the_highest_filled_state_percent": {"F 2p": 74, "Co 3d": 24, "the rest": 2}, "shares_of_the_lowest_empty_state_percent": {"Co 3d": 83, "F 2p": 16, "the rest": 1}}, "structure": {"cell": {"a": 4.061, "b": 6.653, "c": 6.749}, "sites": [["Fr", "1a", 0, 0, 0], ["Fr", "1g", 0, 0.5, 0.5], ["Co", "1d", 0.5, 0, 0.5], ["F", "1c", 0, 0, 0.5], ["F", "4v", 0.5, 0.198, 0.2989]], "relaxed_in": "r²SCAN+U (U = 2.3 eV on Co)", "starting_structure": "a guess, made by putting other elements into another crystal's structure, with its cell estimated from like compounds, by learned potentials and a fit to DFT's volumes"}, "ground_state": {"method": "r²SCAN+U", "program": "our DFT code", "energy_above_hull_meV_per_atom": 0, "magnetic_order": "antiferromagnetic"}, "notes_on_the_results": {"notes": ["The remaining notes are on the crystal's structure and ground state.", "The crystal's structure is within 0.1 Å of space group P4/mmm.", "The crystal's relaxation began in space group P4/mmm with 8 atoms in the primitive cell, and didn't keep that symmetry.", "The electrons with a U may settle in several states, and this is the lowest that a search found in this cell."]}, "run_times": {"this_property": ["Our DFT code, r²SCAN+U single point with density of states (16 atoms, 4×4×4 k-mesh, 9×9×9 k-mesh for the density of states, spin-polarised): 92 s on 16 vCPUs (Intel Xeon)."]}}